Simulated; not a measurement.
{"formula": "C4H5LiO2", "space_group": "C2/c", "property": "relaxed structure and formation energy", "method": {"name": "r²SCAN+rVV10", "program": "dft", "known_error": "On molecular and organic crystals with hydrogen in our tests, none with a Hubbard U, it put 14 formation energies 0.1 eV per atom below their measured enthalpies, and made volumes 5% too small, on average. Its competing phases and elements may have used any of our builds. Put on one zero, their energies agreed within 0.13 meV per atom in nine of ten, but about one magnetic run in fifty ended in another state."}, "notes": ["The hull is built from a list of measured and predicted phases of these elements, in the same method. Most of those were relaxed by a learned potential and then loosely by DFT, which in a few left the potential's cell as it was.", "The formation energy leaves out zero-point energy, which matters with so much hydrogen.", "An organic compound can lie far above the hull and still keep, since its bonds change only over high barriers.", "The groups are judged by their atoms' distances, and leave out bonds to metals.", "A label such as H1 counts that element's sites, in the structure's order.", "The formation energy is relative to bcc Li, H₂ molecules, graphite and O₂ molecules.", "Our list of phases has no other structure of this formula, so none was compared.", "The gap in r²SCAN+rVV10 is typically 20 to 30% too narrow, by our tests."], "structure": {"cell": {"a": 21.005, "b": 5.039, "c": 8.522, "beta": 104.27}, "sites": [["Li", "8f", 0.2459, 0.1477, 0.1474], ["H", "8f", 0.0055, 0.2856, 0.1081], ["H", "8f", 0.0564, 0.0002, 0.1263], ["H", "8f", 0.0678, 0.2726, 0.0041], ["H", "8f", 0.1079, 0.4445, 0.7551], ["H", "8f", 0.1359, -0.0057, 0.3925], ["C", "8f", 0.0557, 0.2162, 0.1173], ["C", "8f", 0.1025, 0.3406, 0.2569], ["C", "8f", 0.1386, 0.2088, 0.3841], ["C", "8f", 0.1839, 0.3442, 0.5214], ["O", "8f", 0.1966, 0.4125, 0.0088], ["O", "8f", 0.2082, 0.2066, 0.6466]], "relaxed_in": "r²SCAN+rVV10", "before_relaxation": {"source": "a measured one from the Crystallography Open Database", "space_group": "C2/c", "cell": {"a": 22.323, "b": 5.059, "c": 8.75, "beta": 106.56}, "sites": [["Li", "8f", 0.2465, 0.1472, 0.1479], ["H", "8f", 0.0169, 0.279, 0.1174], ["H", "8f", 0.0582, 0.0249, 0.1389], ["H", "8f", 0.0674, 0.2545, 0.0278], ["H", "8f", 0.1087, 0.4747, 0.7602], ["H", "8f", 0.1388, 0.0313, 0.3922], ["C", "8f", 0.0581, 0.2145, 0.1254], ["C", "8f", 0.1052, 0.3394, 0.2624], ["C", "8f", 0.141, 0.2127, 0.3874], ["C", "8f", 0.1866, 0.3456, 0.5221], ["O", "8f", 0.1993, 0.4149, 0.0073], ["O", "8f", 0.2104, 0.2102, 0.6452]]}}, "values": {"formation_energy_eV_per_atom": -0.625, "energy_above_hull_meV_per_atom": 129, "cohesive_energy_eV_per_atom": 4.78, "band_gap_eV": 4.04, "gap_is_direct": false, "least_direct_gap_eV": 4.2, "density_g_per_cm3": 1.4, "volume_Å3_per_atom": 9.1, "magnetic_order": "none", "covalent_groups_of_non_metals_per_formula_unit": {"C4H5O2": 1}, "dimensions_of_bonding": 2, "is_polar": false, "nearest_neighbours_Å": {"H–C": 1.09, "C–O": 1.26, "Li–O": 1.91}, "neighbours": {"Li": "4 O at 1.91 to 2.03 Å [LiO₄, with angles of 91 to 119°]", "H1, H2, H3, H4 and H5": "1 C at 1.09 to 1.10 Å", "C1": "3 H (2 at 1.09 and 1 at 1.10 Å) and 1 C at 1.48 Å", "C2 and C3": "1 H at 1.09 Å and 2 C at 1.34 to 1.48 Å (C–C–C 123 to 125°)", "C4": "2 O at 1.26 and 1.27 Å (123° apart) and 1 C at 1.48 Å", "O1 and O2": "1 C at 1.26 to 1.27 Å and 2 Li at 1.91 to 2.03 Å"}, "shortest_distances_of_other_pairs_Å": {"Li–Li": 2.76}, "lowest_mixture_of_other_formulas": [{"formula": "CH4", "space_group": "I-43m", "share_of_atoms": 0.417, "formation_energy_eV_per_atom": -0.258, "structure_is_from": "the Materials Project"}, {"formula": "Li2CO3", "space_group": "C2/c", "share_of_atoms": 0.25, "formation_energy_eV_per_atom": -2.05, "structure_is_from": "the Materials Project"}, {"formula": "C", "share_of_atoms": 0.208}, {"formula": "H2O", "space_group": "R-3", "share_of_atoms": 0.125, "formation_energy_eV_per_atom": -1.067, "structure_is_from": "the Materials Project"}], "energy_above_that_mixture_meV_per_atom": 129}, "measured": ["Measured at 294 K: a = 22.323 Å, b = 5.059 Å, c = 8.750 Å and β = 106.56° (Shang et al., CrystEngComm, 2011; COD 7206368). The relaxed volume is 7.7% smaller. In the measured cell, the relaxed fractional coordinates put every atom but H within 0.08 Å of its measured place, and every H within 0.25 Å. A measured place of H is often rough, above all where it was found with X-rays, which hardly see H and put it too near the atom that it is bonded to.", "Measured: volume 9.87 Å³/atom (294 K, diffraction)."], "notes_on_the_results": {"notes": ["DFT reaches this structure both by itself and after a learned potential has taken the relaxation's first steps. No distortion of lower symmetry was looked for, except any that an order of spins or orbitals brings, so the crystal may be unstable against one.", "Its volume ends 8% smaller than in the measured structure from which it began. The calculation leaves out thermal and zero-point expansion.", "Through its 4 O, Li shares an edge with 1 Li, and corners with 2 Li (Li–O–Li 104°). That count leaves out C.", "The strongest bonds, judged by their lengths, form layers, and the shortest contact between those is H–H at 2.49 Å. Between atoms other than H it is C–C at 3.45 Å.", "The relaxed crystal is itself among the listed phases, and the Materials Project or the COD lists a sample in its space group.", "No moments survive from a start with parallel spins.", "The band gap is indirect, from the zone-boundary point k = (1, 0, 0) to the zone-boundary point k = (0.5, 0.5, 0). The least direct gap lies at a point near k = (0.58, 0, −0.07). Here k is in the reciprocal axes of the conventional cell."]}, "run_times": {"relaxation_and_ground_state": ["The learned potential PET-MAD, first guess at the structure, which DFT may not use (48 atoms): 13 s on 4 vCPUs (Intel Xeon).", "r²SCAN+rVV10 single point, 2 runs (48 atoms, 24 k-points, spin-polarised): 10 to 12 s each on 16 vCPUs (AMD EPYC).", "r²SCAN+rVV10 relaxation, 5 runs (48 atoms): from 8 s (24 k-points, 2 steps) to 24 s (15 k-points, 13 steps) on 16 vCPUs (AMD EPYC), summing to 72 s.", "r²SCAN+rVV10 single point with band energies, 3 runs (48 atoms, 24 k-points): from 10 s (bands at 26 k-points) to 16 s (bands at 74 k-points) on 16 vCPUs (AMD EPYC), summing to 37 s.", "Together these used 36 vCPU-minutes."]}}